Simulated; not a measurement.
{"formula": "Ca3Ti2O7", "space_group": "Cmc2_1", "property": "point defect", "of": {"defect": "Ca on Ti's site"}, "method": {"name": "HSE06 supercell at one k-point, with the atoms held where r²SCAN left them after a search in PBEsol, and corrected for its size", "program": "VASP 6.6.1, with our DFT code for the band gap and the permittivities, and pydefect 0.10.1 for the correction", "known_error": "This sort of defect wasn't checked systematically, but donors' levels deeper than 0.1 eV were 0.3 eV from measured ones on average, and anion vacancies' 0.5 eV; it binds localised holes less deeply than our study in r²SCAN, by up to 2 eV in the widest gaps."}, "notes": ["Charges from +4 to −2 were calculated, in a supercell of 96 atoms whose images lie 10.9 Å apart. There, at one mean-value k-point, away from Γ, VASP relaxed 22 defect structures with PBEsol, and then, with r²SCAN, the best at each charge that the defect held. A relaxation stops, often at its first step in the second functional, once it is predicted to gain under 4 meV more in the first or 8 meV in the second, and that gain is counted. One that runs out of steps may have up to 50 meV left. The size correction (after Kumagai and Oba) uses a static permittivity of 25 to 100 by axis.", "This Ca has no valence electron left to give once the defect's charge is −2, so at +2 the further holes are on the host's atoms, some of which may have formed a new bond. Only the nearest neighbours are listed, so longer bonds may be left out.", "In such a compound of Ti, HSE06's gap may be too wide as well as too narrow, and the levels' depths err with it.", "The remaining notes are on the crystal's structure and ground state.", "The gap in r²SCAN is typically 20 to 30% too narrow, by our tests."], "caution": "Some of these results are doubtful; see the notes after them.", "values": {"host_band_gap_eV": 4.06, "stable_charges": null, "transition_levels": [{"charges": "+2/-2", "above_valence_band_eV": null, "below_conduction_band_eV": null}]}, "structure": {"cell": {"a": 19.385, "b": 5.406, "c": 5.451}, "sites": [["Ca", "4a", 0, 0.2462, 0], ["Ca", "8b", 0.1876, 0.2415, 0.0761], ["Ti", "8b", 0.0996, 0.2499, 0.5438], ["O", "4a", 0, 0.3215, 0.5516], ["O", "8b", 0.0843, 0.0388, 0.2446], ["O", "8b", 0.1121, 0.4601, 0.824], ["O", "8b", 0.1976, 0.1861, 0.5164]], "relaxed_in": "r²SCAN", "starting_structure": "a calculated one from the Materials Project"}, "ground_state": {"method": "r²SCAN", "program": "our DFT code", "energy_above_hull_meV_per_atom": 11, "magnetic_order": "none"}, "notes_on_the_results": {"notes": ["VASP then ran HSE06 on five of the defect's structures and on the perfect cell, with the atoms held. Those are the states that were stable in r²SCAN or might become so, and the hybrid hasn't tested any other charge. The valence-band top is the perfect cell's highest level, moved by r²SCAN's step from its k-point to the true top, and the gap of 4.1 eV is HSE06's by our DFT code.", "As the Fermi level rises through the gap, the defect's charge seems to go from +2 to −2. (+2/−2) isn't settled: at a charge of +1, its electron might trap itself in so polar a crystal, and no distortion that would trap it was calculated. Whatever that state's energy, the charges +2 and 0 cross 1.40 eV above the valence-band top and 2.66 eV below the conduction-band bottom. The charge of −2 may not be stable at all, since the state at a charge of +1 may lie lower.", "Counting from the valence-band top, the study from r²SCAN's energies, in the same gap, has (+2/−1) unsettled at 0.71 eV; (−1/−2) at 1.31 eV. That study's energy at a charge of −1 isn't plain r²SCAN's, whose self-interaction tends to spread a carrier. The trapped hole's energy is taken from its orbital, as calculated in the same structure without that carrier. Not all of that study's levels are settled.", "At a charge of −2, it has 6 O at 2.17 to 2.23 Å, where Ti had 6 O at 1.92 to 2.01 Å. At a charge of +2, it has 6 O at 2.15 to 2.36 Å, where Ti had 6 O at 1.92 to 2.01 Å, and one O atom has moved 2.2 Å off its site.", "At a charge of +2, HSE06 leaves a force of 0.9 eV/Å, net of any in the perfect cell, on an atom, so that state might gain up to some tenths of an eV by relaxing. With self-interaction taken out, the study in r²SCAN traps a hole 1.31 eV from the valence-band top, at a charge of −1. Methods can differ by half an eV or more on such a carrier, even on one structure.", "These further numbers aren't settled. By HSE06's own states, at +2, 0, −1 and −2, (+2/−2) lies 1.01 eV above the valence-band top."]}, "run_times": {"this_property": ["Our DFT code, r²SCAN single point (24 atoms, 36 k-points): 16 s on 4 vCPUs (AMD EPYC).", "Our DFT code, HSE06 single point with band energies (24 atoms, 36 k-points, bands at 3 k-points): 1.9 min on 16 vCPUs (AMD EPYC).", "Our DFT code, r²SCAN single point with band energies (24 atoms, 72 k-points, bands at 4 k-points): 28 s on 4 vCPUs (AMD EPYC).", "Our DFT code, r²SCAN DFPT Γ-point phonons, permittivity and Born charges with their ground state (24 atoms, 75 k-points, further k-points of its own for the field's response): 2.0 min on 16 vCPUs (AMD EPYC).", "pydefect, finite-size charge corrections, 36 runs: 2 to 8 s each on 4 vCPUs, summing to 2.2 min.", "Its runs, timed or not, include those on the perfect crystal, and the semilocal search for the defect's structures."]}}